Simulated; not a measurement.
{"formula": "Ag2ScAlTe4", "space_group": "I-4", "property": "dielectric response", "method": {"name": "r²SCAN perturbation theory for the field, and r²SCAN+rVV10 finite displacements for the vibrations, at 0 K", "program": "dft", "known_error": "In our tests against measurements, in r²SCAN, electronic permittivities over 5, in transition metals' compounds, were typically 16% too high (12 crystals), and static ones under 20 in those compounds were 13% off (10, mostly measured at room temperature)."}, "notes": ["The indices and the reflectance, at normal incidence, hold well below the gap and above the vibrations, and the polarisability is by Clausius and Mossotti's relation. A single permittivity is a mean over directions, and the single index and the reflectance follow from the mean electronic permittivity. The principal indices are listed lowest first, and the birefringence is their spread.", "Tensors have x along a and y in the plane of a and b, and a Born tensor is that of the atom at its site's listed position, with a row for each direction of the field. An element's sites are numbered in the structure's order.", "The listed frequencies are harmonic, at Γ and transverse, with each degenerate set given once. Stability away from Γ wasn't calculated.", "The static permittivity is for a cell that keeps its shape, so it leaves out any part from a piezoelectric strain.", "The values leave out spin–orbit coupling.", "The remaining notes are on the crystal's structure and ground state.", "r²SCAN+rVV10 puts Cu's and Ag's filled d levels too high, so such a compound's gap is typically 0.6 to 1.1 eV too narrow, and can close."], "values": {"static_permittivity": 9.86, "electronic_permittivity": 7.71, "ionic_permittivity": 2.15, "refractive_index": 2.78, "principal_refractive_indices": [2.773, 2.778, 2.778], "birefringence": 0.005, "reflectance_below_the_gap": 0.221, "electronic_polarisability_Å3_per_formula_unit": 42.0, "static_permittivity_tensor": [[9.73, 0, 0], [0, 9.73, 0], [0, 0, 10.1]], "electronic_permittivity_tensor": [[7.72, 0, 0], [0, 7.72, 0], [0, 0, 7.69]], "born_charges_e": [{"site": "Ag1", "mean": 1.01, "tensor": [[1.04, -0.1, 0], [0.1, 1.04, 0], [0, 0, 0.96]]}, {"site": "Ag2", "mean": 1.06, "tensor": [[1.12, 0.04, 0], [-0.04, 1.12, 0], [0, 0, 0.95]]}, {"site": "Sc", "mean": 2.74, "tensor": [[2.63, -0.21, 0], [0.21, 2.63, 0], [0, 0, 2.95]]}, {"site": "Al", "mean": 2.63, "tensor": [[2.49, 0.05, 0], [-0.05, 2.49, 0], [0, 0, 2.92]]}, {"site": "Te", "mean": -1.86, "tensor": [[-1.65, -0.08, -0.21], [-0.19, -1.98, -0.82], [-0.32, -0.77, -1.95]]}], "infrared_active_frequencies_cm-1": [26, 46, 51, 60, 111, 121, 131, 131, 237, 245, 298, 303], "permittivity_that_each_adds": [0.07, 0.01, 0.04, 0.08, 0.2, 0.08, 0.11, 0.1, 0.49, 0.41, 0.4, 0.17], "other_optical_frequencies_cm-1": [116, 125, 147], "highest_polar_longitudinal_frequency_cm-1": 316}, "structure": {"cell": {"a": 6.351, "c": 12.629}, "sites": [["Ag", "2a", 0, 0, 0], ["Ag", "2c", 0, 0.5, 0.25], ["Sc", "2b", 0, 0, 0.5], ["Al", "2d", 0, 0.5, 0.75], ["Te", "8g", 0.2386, 0.2623, 0.63]], "relaxed_in": "r²SCAN+rVV10", "starting_structure": "a calculated one from the Alexandria database"}, "ground_state": {"method": "r²SCAN+rVV10", "program": "dft", "energy_above_hull_meV_per_atom": 100, "magnetic_order": "none"}, "notes_on_the_results": {"notes": ["Of the 2.15 that the ions add to the mean permittivity, 0.49 comes from the vibration at 237 cm⁻¹ (kinetic energy 78% Sc and 21% Te), 0.41 from that at 245 cm⁻¹ (76% Sc and 22% Te) and 0.40 from that at 298 cm⁻¹ (88% Al and 11% Te). The lowest vibration that adds 0.1 or more is at 111 cm⁻¹ (59% Ag and 38% Te), and adds 0.20. The polar vibrations' mean frequency, weighted by what each adds and taken over inverse squares, is 148 cm⁻¹. That leaves out those under 51 cm⁻¹, which together add only 0.08.", "The lowest optical vibration's kinetic energy is 52% Ag and 45% Te, and the highest one's 86% Al."]}, "run_times": {"this_property": ["r²SCAN+rVV10 finite-difference Γ-point phonons with their ground state (8 atoms, 75 k-points): 91 s on 16 vCPUs (Intel Xeon).", "r²SCAN DFPT permittivity and Born charges with their ground state (8 atoms, 75 k-points, further k-points of its own for the field's response): 23 s on 16 vCPUs (Intel Xeon).", "Together these used 30 vCPU-minutes."]}}